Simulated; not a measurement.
{"series": "Films of melt-quenched TaN between two crystals of C54 TiSi2(001)", "what_changes": "the film's thickness", "about": "These values are gathered from the members' own records, and the series may have further members that aren't given here. A pair of members is compared in the methods that have both. The methods disagree on it if two put it in opposite orders, each by more than any stated margin, and it's otherwise too close to tell if one is within that margin. Signs are counted likewise. A percentage is null where the mean size is within the margin. Agreement between methods doesn't show that they're right.", "quantities": [{"quantity": "the specific resistance at 300 K, in fΩ m²", "methods_and_checks": ["Landauer transmission at zero bias between perfect leads, by plane-wave DFT, with every method on one structure. The value is 1/G − (1/G₁ + 1/G₂)/2, where G₁ and G₂ are the ballistic conductances of the two leads alone. Each quenched film is another random sample. In our first ten, a film's three samples spanned a median 19% in resistance, and 5% (but up to 42%) in rigid work. So a difference of that size between members may be chance, however well the methods agree on it. This method missed its lab check. On sharp joins of 27 pairs of elemental metals, the main method differed from the resistances measured in cold, mostly sputtered multilayers by a factor of 1.8 on average, with 16 too high, and several off by over threefold. A magnet counted by a quarter of the sum of its two spins' resistances. Without the 4 pairs that mix most in those samples the mean factor was 1.6. Where two pairs' measurements differ by over 75%, it ordered them rightly 83% of the time. Through a layer of h-BN it was many orders of magnitude under the one measurement, whose transferred sheet may not have been in clean contact. We found no usable measurement for a conducting liner, a residue or a compound's join."], "members": [{"member": "about 5 Å of melt-quenched TaN", "note": "The film is partly ordered: in its most ordered slice of 16 heavy atoms, the strongest Bragg peak off the normal has 0.80 of a lattice's amplitude, against 0.60 for random places. Of its 16 N atoms, the lower lead bonds to 4 and the upper to 5. So its formula is only what was put in, and its own metal has less N to itself than in bulk TaN. Other samples, in r²SCAN: 3.81 (0.00 J/m² higher) and 3.99 (0.01 J/m² higher).", "r²SCAN": 4.24, "PBEsol": 4.08, "LAK": 4.31}, {"member": "about 10 Å of melt-quenched TaN", "note": "The film is disordered, apart from any layering: in its most ordered slice of 16 heavy atoms, the strongest Bragg peak off the normal has 0.81 of a lattice's amplitude, against 0.69 for random places. Of its 33 N atoms, the lower lead bonds to 4 and the upper to 3. Other samples, in r²SCAN: 6.24 (0.45 J/m² higher) and 4.71 (0.75 J/m² higher).", "r²SCAN": 6.38, "PBEsol": 6.12, "LAK": 6.41}], "agreement": {"margin": 0.02, "all methods": {"on_each_member's_sign": {"agree": 2, "disagree": 0}, "on_each_pair's_order": {"agree": 1, "disagree": 0}}, "PBEsol against r²SCAN": {"on_each_member's_sign": {"agree": 2, "disagree": 0}, "on_each_pair's_order": {"agree": 1, "disagree": 0}, "mean_difference": -0.21, "mean_absolute_difference_as_percent_of_the_mean_size": 4.0, "mean_absolute_difference_in_changes_between_members_as_percent_of_their_mean_size": 4.7}, "LAK against r²SCAN": {"on_each_member's_sign": {"agree": 2, "disagree": 0}, "on_each_pair's_order": {"agree": 1, "disagree": 0}, "mean_difference": 0.05, "mean_absolute_difference_as_percent_of_the_mean_size": 0.9, "mean_absolute_difference_in_changes_between_members_as_percent_of_their_mean_size": 1.9}}}, {"quantity": "the least rigid work of separation that was found, in J/m²", "methods_and_checks": ["Plane-wave DFT, at 0 K, with the other methods as single points. Each quenched film is another random sample. In our first ten, a film's three samples spanned a median 19% in resistance, and 5% (but up to 42%) in rigid work. So a difference of that size between members may be chance, however well the methods agree on it. The stack is parted at the weakest rigid cut that was found, which may run through the film, along one of its faces or just inside a lead. The rigid work of separation leaves each half's atoms as they were. Works of adhesion missed our lab check, on 12 similar pairs, nearly all with Cu. Clean cells at 0 K differed from the measurements, most of which were made hot, by 99% of their size on average (10 too high)."], "members": [{"member": "about 5 Å of melt-quenched TaN", "note": "The film is partly ordered: in its most ordered slice of 16 heavy atoms, the strongest Bragg peak off the normal has 0.80 of a lattice's amplitude, against 0.60 for random places. Of its 16 N atoms, the lower lead bonds to 4 and the upper to 5. So its formula is only what was put in, and its own metal has less N to itself than in bulk TaN. The cut leaves the film whole, and tears 8 Si + 4 Ti from the upper lead. Other samples, in r²SCAN: 3.69 and 3.73.", "r²SCAN": 3.74, "PBEsol": 4.0, "RPBE": 3.24}, {"member": "about 10 Å of melt-quenched TaN", "note": "The film is disordered, apart from any layering: in its most ordered slice of 16 heavy atoms, the strongest Bragg peak off the normal has 0.81 of a lattice's amplitude, against 0.69 for random places. Of its 33 N atoms, the lower lead bonds to 4 and the upper to 3. The cut leaves the film whole, and tears 8 Si + 4 Ti from the upper lead. Other samples, in r²SCAN: 3.56 and 3.75.", "r²SCAN": 3.71, "PBEsol": 3.97, "RPBE": 3.2}], "agreement": {"margin": 0.05, "all methods": {"on_each_member's_sign": {"agree": 2, "disagree": 0}, "on_each_pair's_order": {"agree": 0, "disagree": 0, "too_close_to_tell": 1}}, "PBEsol against r²SCAN": {"on_each_member's_sign": {"agree": 2, "disagree": 0}, "on_each_pair's_order": {"agree": 0, "disagree": 0, "too_close_to_tell": 1}, "mean_difference": 0.26, "mean_absolute_difference_as_percent_of_the_mean_size": 7.0, "mean_absolute_difference_in_changes_between_members_as_percent_of_their_mean_size": null}, "RPBE against r²SCAN": {"on_each_member's_sign": {"agree": 2, "disagree": 0}, "on_each_pair's_order": {"agree": 0, "disagree": 0, "too_close_to_tell": 1}, "mean_difference": -0.505, "mean_absolute_difference_as_percent_of_the_mean_size": 13.6, "mean_absolute_difference_in_changes_between_members_as_percent_of_their_mean_size": null}}}]}